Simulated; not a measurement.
{"formula": "As2Se5", "space_group": "Fdd2", "property": "electric field gradients and quadrupole couplings", "method": {"name": "r²SCAN+rVV10", "program": "dft", "known_error": "In our tests on 74 crystals, 83 quadrupole couplings of various elements lay typically 10% from the measured ones, and within 25% four times in five, though small ones can be far off."}, "notes": ["The gradients are for atoms at rest. Vzz is the tensor's principal value of largest size. A coupling is the size of eQVzz/h, for the isotope's tabulated quadrupole moment Q (Stone, IAEA, INDC(NDS)-0833, 2021). A site's number counts its element's sites in the structure's order.", "The remaining notes are on the crystal's structure and ground state.", "The gap in r²SCAN+rVV10 is typically 20 to 30% too narrow, by our tests."], "caution": "The crystal's structure or ground state is in some doubt; see the notes after the results.", "values": {"sites": {"As": {"Vzz_1e21_V_per_m2": -15.8, "asymmetry": 0.17, "Vzz_axis": "at 57° to its shortest bond (to Se)", "isotope": "75As", "quadrupole_coupling_size_MHz": 119, "highest_NQR_line_MHz": 59.6}, "Se1": {"Vzz_1e21_V_per_m2": -63.8, "asymmetry": 0.32}, "Se2": {"Vzz_1e21_V_per_m2": -46.7, "asymmetry": 0.27}, "Se3": {"Vzz_1e21_V_per_m2": -49.0, "asymmetry": 0.56}}}, "structure": {"cell": {"a": 11.791, "b": 21.686, "c": 6.703}, "sites": [["As", "16b", 0.1293, 0.1135, 0], ["Se", "8a", 0, 0, 0.2806], ["Se", "16b", 0.0682, 0.1075, 0.6579], ["Se", "16b", 0.0903, 0.2555, 0.3228]], "relaxed_in": "r²SCAN+rVV10", "starting_structure": "a calculated one from the Open Quantum Materials Database"}, "ground_state": {"method": "r²SCAN+rVV10", "program": "dft", "energy_above_hull_meV_per_atom": 56, "magnetic_order": "none"}, "notes_on_the_results": {"notes": ["By Löwdin's projections, As's p orbital along the axis of Vzz holds 1.15 electrons, and the two across it 0.85 each on average. These counts move charge from anions to cations, so they compare only between sites with like neighbours, and to about 0.03 electron. In our tests such counts followed large changes of a gradient, but not always those of about 10%.", "The remaining notes are on the crystal's structure and ground state.", "Another structure of this formula, one built by analogy with a form of P₂Se₅, in space group P2_1/c, made of separate As₂Se₅ molecules, lies 9 meV per atom below the crystal."]}, "run_times": {"this_property": ["r²SCAN+rVV10 single point with electric field gradients (14 atoms, 96 k-points): 44 s on 4 vCPUs (AMD EPYC).", "r²SCAN+rVV10 single point (14 atoms, 96 k-points): 75 s on 4 vCPUs (AMD EPYC).", "Together these used 7.9 vCPU-minutes."]}}